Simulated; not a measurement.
{"formula": "NbTeO5", "space_group": "P1", "property": "relaxed structure and formation energy", "method": {"name": "r²SCAN", "program": "dft", "known_error": "On oxides and halides in our tests, it missed measured formation enthalpies by 0.07 eV per atom and volumes by 1% on average. Its competing phases and elements may have used any of our builds. Put on one zero, their energies agreed within 0.13 meV per atom in nine of ten, but about one magnetic run in fifty ended in another state."}, "notes": ["A learned potential took the relaxation's first steps, and DFT finished it. No distortion of lower symmetry was looked for, except any that an order of spins or orbitals brings, so the crystal may be unstable against one.", "The values with spin–orbit coupling rest on a further run, with no atom moved. All the others leave it out.", "The hull is built from a list of measured and predicted phases of these elements, in the same method. Most of those were relaxed by a learned potential and then loosely by DFT, which in a few left the potential's cell as it was.", "In our tests the cohesive energies of 22 transition metals missed by 0.4 eV per atom on average, and a compound carries its elements' errors in proportion.", "A label such as Nb1 counts that element's sites, in the structure's order.", "The formation energy is relative to bcc Nb, trigonal Te and O₂ molecules.", "Our list of phases has no other structure of this formula, so none was compared.", "The gap in r²SCAN is typically 20 to 30% too narrow, by our tests."], "values": {"formation_energy_eV_per_atom": -1.894, "energy_above_hull_meV_per_atom": 51, "cohesive_energy_eV_per_atom": 5.17, "band_gap_eV": 2.53, "gap_is_direct": true, "least_direct_gap_eV": 2.53, "density_g_per_cm3": 5.7, "volume_Å3_per_atom": 12.5, "magnetic_order": "none", "formation_energy_with_spin_orbit_eV_per_atom": -1.884, "band_gap_with_spin_orbit_eV": 2.48, "least_direct_gap_with_spin_orbit_eV": 2.48, "dimensions_of_bonding": 3, "is_polar": true, "nearest_neighbours_Å": {"Nb–O": 1.79, "Te–O": 1.88}, "neighbours": {"Nb1": "6 O (4 at 1.90 to 1.92 and 2 at 2.16 Å) [NbO₆ octahedron, uneven bonds, angles 70 to 103°]", "Nb2": "6 O (5 at 1.79 to 2.12 and 1 at 2.57 Å) [2 more O at 3.14 to 3.16 Å]", "Te1": "5 O at 1.89 to 2.34 Å", "Te2": "6 O at 1.88 to 1.97 Å [TeO₆ octahedron, angles 78 to 99°]", "O1": "2 Nb at 1.90 and 1.96 Å (150° apart)", "O2, O3, O7, O8 and O10": "1 Te at 1.88 to 1.96 Å and 1 Nb at 1.91 to 1.97 Å (Te–O–Nb 137 to 177°)", "O4": "1 Nb at 1.79 Å and 1 Te at 2.34 Å (Nb–O–Te 123°)", "O5": "2 Te at 1.92 and 2.07 Å (137° apart) and 1 Nb at 2.57 Å", "O6": "2 Te at 1.95 and 2.20 Å and 1 Nb at 2.16 Å", "O9": "1 Te at 1.97 Å and 2 Nb at 2.12 and 2.16 Å"}, "shortest_distances_of_other_pairs_Å": {"Nb–Nb": 3.61}, "lowest_mixture_of_other_formulas": [{"formula": "Nb2O5", "space_group": "C2/c", "share_of_atoms": 0.5, "formation_energy_eV_per_atom": -2.889, "structure_is_from": "the Materials Project"}, {"formula": "Te2O5", "space_group": "P2_1", "share_of_atoms": 0.5, "formation_energy_eV_per_atom": -1.001, "structure_is_from": "the Materials Project"}], "energy_above_that_mixture_meV_per_atom": 51}, "structure": {"cell": {"a": 4.837, "b": 5.537, "c": 7.331, "alpha": 69.87, "beta": 73.61, "gamma": 76.8}, "sites": [["Nb", "1a", 0, 0, 0], ["Nb", "1a", 0.0194, 0.0075, 0.5024], ["Te", "1a", 0.5005, 0.5027, 0.2805], ["Te", "1a", 0.5428, 0.4805, 0.784], ["O", "1a", 0.0648, 0.9125, 0.2602], ["O", "1a", 0.2626, 0.2513, 0.8922], ["O", "1a", 0.2608, 0.7382, 0.8943], ["O", "1a", 0.3641, 0.0966, 0.4778], ["O", "1a", 0.408, 0.6025, 0.5414], ["O", "1a", 0.6756, 0.3312, 0.0331], ["O", "1a", 0.6836, 0.7993, 0.1109], ["O", "1a", 0.8244, 0.7069, 0.6806], ["O", "1a", 0.8278, 0.1801, 0.7341], ["O", "1a", 0.8626, 0.3413, 0.3475]], "relaxed_in": "r²SCAN", "before_relaxation": {"source": "a calculated one from the Alexandria database", "space_group": "P1", "cell": {"a": 4.951, "b": 5.606, "c": 7.435, "alpha": 69.83, "beta": 73.17, "gamma": 76.88}, "sites": [["Nb", "1a", 0, 0, 0], ["Nb", "1a", 0.0128, 0.0103, 0.5013], ["Te", "1a", 0.4991, 0.5049, 0.2823], ["Te", "1a", 0.5425, 0.4797, 0.7863], ["O", "1a", 0.0648, 0.9082, 0.2614], ["O", "1a", 0.2609, 0.2519, 0.8948], ["O", "1a", 0.2606, 0.7375, 0.8984], ["O", "1a", 0.3563, 0.1013, 0.474], ["O", "1a", 0.4086, 0.601, 0.5444], ["O", "1a", 0.6706, 0.3324, 0.0357], ["O", "1a", 0.6832, 0.7996, 0.1129], ["O", "1a", 0.8215, 0.7089, 0.6822], ["O", "1a", 0.8271, 0.1807, 0.7368], ["O", "1a", 0.8579, 0.3414, 0.3475]]}}, "notes_on_the_results": {"notes": ["Through its 6 O, Nb1 shares an edge with 1 Te, and corners with 2 Nb (Nb–O–Nb 115 to 150°) and 4 Te. Through its 6 O, Nb2 shares corners with 2 Nb (Nb–O–Nb 115 to 150°) and 6 Te. Through its 5 O, Te1 shares corners with 5 Nb and 2 Te (Te–O–Te 122 to 137°). Through its 6 O, Te2 shares an edge with 1 Nb, and corners with 5 Nb and 2 Te (Te–O–Te 122 to 137°).", "No moments survive from a start with parallel spins.", "The band gap is direct, at a point near k = (0.43, 0.37, 0.64). Here k is in the reciprocal axes of the conventional cell."]}, "run_times": {"relaxation_and_ground_state": ["The learned potential PET-MAD, first guess at the structure, which DFT may not use (14 atoms): 13 s on 4 vCPUs (Intel Xeon).", "r²SCAN single point, 2 runs (14 atoms): 13 s (45 k-points) and 24 s (60 k-points, spin-polarised) on 4 vCPUs (AMD EPYC).", "r²SCAN single point (14 atoms, 240 k-points): 13 s on 16 vCPUs (AMD EPYC).", "r²SCAN relaxation (14 atoms, 60 k-points, 10 steps): 14 s on 16 vCPUs (AMD EPYC).", "r²SCAN single point with band energies, 2 runs (14 atoms, 60 k-points): 10 s (bands at 75 k-points) and 17 s (bands at 203 k-points) on 16 vCPUs (AMD EPYC).", "r²SCAN single point with band energies (14 atoms, 60 k-points, bands at 46 k-points): 21 s on 4 vCPUs (AMD EPYC).", "r²SCAN+SOC single point with band energies (14 atoms, 45 k-points, bands at 15 k-points): 15 s on 16 vCPUs (AMD EPYC).", "Together these used 23 vCPU-minutes."]}}